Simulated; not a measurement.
{"formula": "MnFeF4", "space_group": "Pnc2", "property": "piezoelectric response", "method": {"name": "r²SCAN+U (U = 1.7 eV on Mn and 2.5 eV on Fe), from the Berry phases and stresses of strained cells, the Born charges and the vibrations at Γ, at 0 K", "program": "dft", "known_error": "In our tests of r²SCAN on three crystals like wurtzite, d₃₃ was 2 to 20% from the measured one, and a soft crystal's coefficients, or those whose electrons' and atoms' parts largely cancel, can be much further off; none of those tests was on a magnet."}, "notes": ["The remaining notes are on the crystal's structure and ground state.", "In our tests on five chlorides and bromides, the gap in r²SCAN with a U was up to 1.5 eV too narrow. We have tested no fluoride, whose gap may be several eV too narrow.", "r²SCAN+U can choose the wrong magnetic order, or give one to a crystal that really has none."], "values": {"largest_longitudinal_e_C_per_m2": null, "largest_longitudinal_d_pC_per_N": null, "largest_shear_d_pC_per_N": null, "size_of_hydrostatic_d_pC_per_N": null, "largest_longitudinal_g_mV_m_per_N": null, "largest_thickness_coupling_k2_percent": null, "largest_shear_thickness_coupling_k2_percent": null, "largest_clamped_film_e31f_C_per_m2": null, "largest_harvesting_figure_GPa": null, "e_C_per_m2": null, "d_pC_per_N": null}, "structure": {"cell": {"a": 5.415, "b": 4.881, "c": 5.722}, "sites": [["Mn", "2a", 0, 0, 0], ["Fe", "2b", 0.5, 0, 0.3231], ["F", "4c", 0.1707, 0.222, 0.2804], ["F", "4c", 0.3352, 0.7326, 0.5532]], "relaxed_in": "r²SCAN+U (U = 1.7 eV on Mn and 2.5 eV on Fe)", "starting_structure": "a calculated one from the Alexandria database"}, "ground_state": {"method": "r²SCAN+U", "program": "dft", "energy_above_hull_meV_per_atom": 16, "magnetic_order": "antiferromagnetic"}, "notes_on_the_results": {"notes": ["No reliable coefficients were found. A vibration at Γ is imaginary, at 621i cm⁻¹, so in r²SCAN+U the crystal would distort, unless zero-point motion or heat holds it. The response to a strain is given only at a minimum. That vibration's kinetic energy is 95% F. Moving the atoms along the vibration at 621i cm⁻¹ would lower the space group to Pc.", "The remaining notes are on the crystal's structure and ground state.", "Another structure of this formula, one built by analogy with a form of MgMnF₄, in space group P2_1/c, lies 15 meV per atom below the crystal."]}, "run_times": {"this_property": ["r²SCAN+U finite-difference Γ-point phonons with their ground state (12 atoms, 96 k-points, spin-polarised): 12 min on 16 vCPUs (Intel Xeon).", "r²SCAN+U single point with Berry-phase polarisation, 19 runs (12 atoms, 180 k-points, spin-polarised): 10 to 77 s each on 16 vCPUs, summing to 19 min.", "HSE06 single point (12 atoms, 36 k-points, spin-polarised): 2.5 min on 16 vCPUs (Intel Xeon).", "HSE06 DFPT permittivity and Born charges with their ground state, stopped by an error (12 atoms, 36 k-points, spin-polarised): 10 min on 16 vCPUs (Intel Xeon).", "HSE06 DFPT permittivity and Born charges with their ground state (12 atoms, 36 k-points, spin-polarised): 16 min on 16 vCPUs (Intel Xeon).", "Together these used 16 vCPU-hours."]}}